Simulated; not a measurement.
{"formula": "GeP2", "space_group": "Pbam", "property": "point defect", "of": {"defect": "C on P's site", "site": ["P", "4h", 0.0542, 0.8959, 0.5]}, "method": {"name": "HSE06 supercell at one k-point, with the atoms held where r²SCAN+rVV10 left them after a search in PBEsol, and corrected for its size", "program": "VASP 6.6.1, with our DFT code for the band gap and the permittivities, and pydefect 0.10.1 for the correction"}, "notes": ["Only the nearest neighbours are listed, so longer bonds may be left out.", "The remaining notes are on the crystal's structure and ground state.", "The gap in r²SCAN+rVV10 is typically 20 to 30% too narrow, by our tests."], "caution": "The crystal's structure or ground state is in some doubt; see the notes after the results.", "structure": {"cell": {"a": 10.056, "b": 14.477, "c": 3.504}, "sites": [["Ge", "4g", 0.0849, 0.1429, 0], ["Ge", "4h", 0.1978, 0.7686, 0.5], ["P", "4g", 0.1561, 0.2957, 0], ["P", "4g", 0.2242, 0.5486, 0], ["P", "4h", 0.0542, 0.8959, 0.5], ["P", "4h", 0.1123, 0.6121, 0.5]], "relaxed_in": "r²SCAN+rVV10", "starting_structure": "a guess, made by putting other elements into another crystal's structure, and relaxing or resizing it with learned potentials"}, "values": {"host_band_gap_eV": 1.64, "stable_charges": [0, -1], "transition_levels": [{"charges": "0/-1", "above_valence_band_eV": 0.74, "below_conduction_band_eV": 0.9}]}, "ground_state": {"method": "r²SCAN+rVV10", "program": "our DFT code", "energy_above_hull_meV_per_atom": 3, "magnetic_order": "none"}, "notes_on_the_results": {"notes": ["Charges from +1 to −1 were calculated, in a supercell of 72 atoms whose images lie 10.1 Å apart. There, at one mean-value k-point, away from Γ, VASP relaxed ten defect structures with PBEsol, and then, with r²SCAN+rVV10, the best at each charge that the defect held. A relaxation stops, often at its first step in the second functional, once it is predicted to gain under 4 meV more in the first or 8 meV in the second, and that gain is counted. One that runs out of steps may have up to 50 meV left. The size correction (after Kumagai and Oba) uses a static permittivity of 9.5 to 12.1 by axis. Of three sites it is on the one that is lowest at a charge of −1, by 0.16 and 0.20 eV in PBEsol. Its other charges were started only there, and on another site its levels may differ. Of the four sites that P has, only three were calculated.", "VASP then ran HSE06 on two of the defect's structures and on the perfect cell, with the atoms held. Those are the states that were stable in r²SCAN or might become so, and the hybrid hasn't tested any other charge. The valence-band top is the perfect cell's highest level, moved by r²SCAN's step from its k-point to the true top, and the gap of 1.6 eV is HSE06's by our DFT code.", "As the Fermi level rises through the gap, the defect's charge goes from 0 to −1. (0/−1) lies 0.74 eV above the valence-band top and 0.90 eV below the conduction-band bottom. No positive state was found to be stable in the gap.", "Counting from the valence-band top, the study from r²SCAN+rVV10's energies, in the same gap, has (0/−1) at 0.73 eV.", "At a charge of −1, it has 3 Ge at 1.94 Å, where P had 3 Ge at 2.31 to 2.34 Å, and lies 0.4 Å off the site. At a charge of 0, with one unpaired electron and 66% of the atoms' spin on one C, it has 3 Ge at 1.96 Å, where P had 3 Ge at 2.31 to 2.34 Å, and lies 0.7 Å off the site.", "The remaining notes are on the crystal's structure and ground state.", "Learned potentials relaxed some other structures of this formula and put them higher, and DFT didn't calculate them, so one may still be lower."], "on_the_method": {"known_error": "Only two deep acceptors' levels were checked, which were 0.06 and 0.13 eV deeper than measured."}}, "run_times": {"this_property": ["Our DFT code, r²SCAN single point (24 atoms, 20 k-points): 12 s on 4 vCPUs (AMD EPYC).", "Our DFT code, r²SCAN single point (24 atoms, 84 k-points): 12 s on 16 vCPUs (AMD EPYC).", "Our DFT code, r²SCAN single point with band energies, 2 runs (24 atoms, 20 k-points): 8 s (bands at 14 k-points) and 15 s (bands at 43 k-points) on 16 vCPUs (AMD EPYC).", "Our DFT code, r²SCAN single point with band energies, 2 runs (24 atoms, 20 k-points): 14 s (bands at 7 k-points) and 17 s (bands at 12 k-points) on 4 vCPUs (AMD EPYC).", "Our DFT code, HSE06 single point with band energies (24 atoms, 32 k-points, bands at 3 k-points): 3.4 min on 32 vCPUs (Intel Xeon).", "Our DFT code, r²SCAN single point with band energies (24 atoms, 32 k-points, bands at 4 k-points): 28 s on 4 vCPUs (Intel Xeon).", "Our DFT code, r²SCAN DFPT Γ-point phonons, permittivity and Born charges with their ground state (24 atoms, 60 k-points, further k-points of its own for the field's response): 7.1 min on 16 vCPUs (Intel Xeon).", "pydefect, finite-size charge corrections, 10 runs: 2 to 3 s each on 4 vCPUs (AMD EPYC), summing to 26 s.", "Its runs, timed or not, include those on the perfect crystal, and the semilocal search for the defect's structures."]}}